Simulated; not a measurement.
{"material": "amorphous La₃₄Al₇Te₅₉ oxide", "family": "optical oxide films and glasses", "design": {"base": "Te", "second": "La", "second_percent": 34, "third": "Al", "third_percent": 7, "fourth": null, "fourth_percent": 0}, "nominal_atomic_percent": {"Al": 2.5, "La": 12.16, "O": 64.22, "Te": 21.11}, "method": "One cell of this glass, which learned potentials quenched from the melt and DFT then relaxed. One cell's values scatter about the glass's. Springs kept the hot anions from pairing. So fast a quench leaves more disorder than a real glass has, and the composition may really crystallise or unmix. VASP then calculated the cells in r²SCAN+rVV10 at one k-point, without spin. A cell counts as relaxed if no force is over 0.15 eV/Å. A learned potential proposes how the ions follow a strain or a field, and directions in which it slides are pinned. That can leave one cell's modulus a fifth too high. The moduli are Voigt's averages, an upper bound. Neighbours are counted within 1.32 times the cation's usual distance to its three nearest anions, and their means are over the cations. The mean bond length averages each kind of bond's median. The formation energy is from the elements' crystals and molecules, whose runs had their own cutoff and k-meshes, with no correction. The electrons' responses are plain r²SCAN's. The spectrum is of independent electrons on a finer mesh, with the empty bands raised by HSE06's shift. Tauc's line is fitted where α is 30,000 to 200,000 per cm, and no gap is given where it ends well below the cells' lowest transitions. The index is at 633 nm, from ε∞ in a finite field, with that spectrum's dispersion.", "check_against_measurements": {"summary": "Against measurements on dense films and bulk glasses of oxides and oxynitrides, this method's mean error, and its root-mean-square error in a change, were: density 1% low and 5% (45 cases); Young's modulus 18% low and 21% (29 cases); index 1% high and 3% (34 cases); dielectric constant κ 3% low and 37% (76 cases); Tauc gap 13% low and 23% (31 cases, and 1 with no value). Over amorphous materials of all sorts, they were 1% high and 2% for 50 bond lengths, and 1% high and 13% for 53 coordination numbers. No formation energy or thermal conductivity was compared.", "properties": {"density": {"bar": "met", "least_change_taken_as_resolved": "12%"}, "Young's modulus": {"bar": "missed, with an error in a change of 21% (23% among films), against a bar of 11% and 64% for predicting no change", "least_change_taken_as_resolved": "26%"}, "refractive index": {"bar": "missed, with an error in a change of 4.1% among films, against a bar of 3.5% and 19% for predicting no change", "least_change_taken_as_resolved": "7%"}, "dielectric constant κ": {"bar": "missed, with an error in a change of 37% (45% among films), against a bar of 15% and 90% for predicting no change", "least_change_taken_as_resolved": "57%"}, "Tauc gap": {"bar": "missed, with an error in a change of 23%, against a bar of 9% and 39% for predicting no change", "least_change_taken_as_resolved": "26%"}, "mean bond length": {"bar": "missed, with an error in a change of 2.7% among films, against a bar of 2% and 22% for predicting no change", "least_change_taken_as_resolved": "4%"}, "mean coordination number": {"bar": "missed, with an error in a change of 13% (15% among films), against a bar of 10% and 69% for predicting no change", "least_change_taken_as_resolved": "17%"}}}, "known_limit": "In the comparison with measurements, five of nine films with much La or Zr had a calculated κ of 1.6 to 1.8 times the measured one, though two of LaLuO₃ had a third too little. So a rise in κ that comes from adding either may not be real.", "atoms_in_the_cell": {"Al": 2, "La": 12, "O": 63, "Te": 21}, "density_g_per_cm3": 5.474, "youngs_modulus_gpa": 53.208, "mean_coordination": 5.171, "mean_bond_length_angstrom": 2.228, "formation_energy_ev_per_atom": -2.115, "static_dielectric_constant": 15.732, "refractive_index": 2.036, "tauc_gap_ev": 3.855, "bulk_modulus_gpa": 41.871, "shear_modulus_gpa": 20.652, "electronic_dielectric_constant": 3.958, "hse06_gap_between_levels_at_gamma_ev": 4.14, "failures": [], "structure_from_the_learned_potential": {"cubic_cell_side_angstrom": 11.735, "positions_angstrom": {"Al": [[10.1, 10.295, 5.848], [0.59, 11.594, 5.161]], "La": [[3.794, 0.751, 1.341], [10.644, 5.437, 3.875], [5.162, 7.999, 7.592], [1.453, 5.795, 8.864], [2.572, 6.379, 5.066], [10.934, 3.515, 0.509], [5.502, 2.204, 4.688], [10.478, 8.461, 10.63], [9.497, 1.466, 3.917], [3.487, 10.269, 5.134], [6.191, 9.795, 10.893], [0.005, 9.949, 2.453]], "O": [[11.222, 7.871, 1.137], [9.012, 3.879, 7.865], [4.759, 2.414, 11.386], [2.999, 2.346, 5.172], [0.134, 10.168, 6.444], [8.106, 9.28, 3.453], [11.662, 10.321, 11.589], [6.791, 5.7, 1.278], [9.77, 11.333, 1.99], [8.857, 2.086, 1.643], [1.585, 10.796, 3.97], [10.685, 11.167, 4.425], [4.81, 0.157, 3.423], [0.641, 6.47, 6.696], [4.778, 3.268, 6.974], [2.105, 8.908, 1.599], [6.244, 7.395, 9.833], [1.407, 0.129, 1.417], [0.032, 5.251, 1.834], [9.124, 3.44, 10.589], [4.508, 10.087, 1.127], [4.108, 8.425, 3.532], [6.697, 3.044, 9.215], [6.956, 11.488, 1.39], [4.028, 8.681, 9.605], [6.514, 8.335, 1.073], [8.612, 7.651, 8.489], [1.974, 2.372, 0.304], [1.844, 10.209, 8.617], [8.511, 6.582, 3.689], [4.212, 2.875, 2.563], [10.988, 1.264, 11.406], [0.999, 4.375, 4.727], [4.671, 4.839, 4.537], [9.178, 4.697, 1.707], [1.076, 4.741, 11.024], [8.427, 9.929, 6.371], [9.695, 3.614, 5.06], [3.565, 5.801, 7.581], [2.83, 5.489, 2.676], [8.628, 6.921, 11.171], [6.41, 10.025, 8.411], [6.849, 0.549, 10.311], [7.56, 2.326, 5.996], [2.824, 3.616, 9.419], [4.532, 0.551, 6.501], [10.909, 6.32, 8.991], [10.628, 9.889, 8.87], [0.269, 1.614, 4.919], [0.833, 7.231, 3.421], [1.319, 7.842, 10.092], [8.618, 9.965, 11.472], [4.299, 11.59, 10.757], [9.634, 6.067, 6.235], [10.134, 0.098, 6.972], [3.412, 8.229, 6.186], [11.236, 2.923, 2.849], [7.359, 0.233, 4.196], [10.069, 8.558, 5.093], [1.887, 0.162, 6.441], [5.847, 9.896, 5.819], [6.286, 5.747, 7.505], [7.078, 3.436, 3.268]], "Te": [[5.194, 1.333, 9.878], [3.035, 1.641, 6.915], [8.205, 4.107, 6.095], [8.489, 2.477, 9.14], [7.745, 6.328, 9.49], [6.456, 10.679, 3.144], [7.623, 3.632, 1.462], [6.946, 11.003, 6.896], [0.815, 0.252, 11.36], [11.632, 11.227, 8.072], [8.23, 8.035, 4.875], [3.944, 8.378, 1.675], [2.796, 3.881, 11.289], [4.573, 4.751, 2.668], [1.05, 6.818, 1.548], [1.221, 2.782, 3.759], [10.658, 7.236, 7.306], [2.406, 9.406, 10.205], [4.934, 4.607, 8.266], [7.964, 7.158, 1.356], [8.779, 0.032, 0.48]]}}, "structure_relaxed_by_dft": {"cubic_cell_side_angstrom": 11.794, "positions_angstrom": {"Al": [[10.147, 10.347, 5.889], [0.603, 11.638, 5.184]], "La": [[3.794, 0.782, 1.357], [10.664, 5.41, 3.855], [5.184, 8.035, 7.636], [1.485, 5.871, 8.957], [2.556, 6.411, 5.101], [10.986, 3.526, 0.51], [5.509, 2.286, 4.722], [10.565, 8.523, 10.711], [9.569, 1.444, 3.911], [3.513, 10.316, 5.163], [6.206, 9.852, 10.941], [0.023, 9.993, 2.467]], "O": [[11.317, 7.906, 1.147], [9.064, 3.815, 7.912], [4.743, 2.43, 11.423], [2.98, 2.361, 5.202], [0.146, 10.228, 6.465], [8.113, 9.342, 3.445], [11.718, 10.387, 11.681], [6.862, 5.73, 1.219], [9.836, 11.389, 1.994], [8.865, 2.099, 1.691], [1.592, 10.809, 4.0], [10.748, 11.222, 4.462], [4.855, 0.216, 3.414], [0.699, 6.537, 6.796], [4.738, 3.325, 7.014], [2.123, 8.93, 1.622], [6.295, 7.476, 9.846], [1.432, 0.123, 1.423], [0.015, 5.286, 1.811], [9.171, 3.436, 10.639], [4.521, 10.141, 1.165], [4.106, 8.476, 3.546], [6.731, 3.025, 9.262], [7.023, 11.518, 1.428], [4.076, 8.784, 9.66], [6.55, 8.37, 1.025], [8.645, 7.566, 8.436], [1.974, 2.345, 0.239], [1.88, 10.238, 8.621], [8.606, 6.661, 3.699], [4.202, 2.924, 2.562], [11.05, 1.26, 11.542], [0.981, 4.373, 4.758], [4.658, 4.856, 4.537], [9.221, 4.686, 1.726], [1.073, 4.721, 11.073], [8.442, 10.017, 6.359], [9.695, 3.595, 5.069], [3.595, 5.854, 7.687], [2.819, 5.505, 2.712], [8.644, 7.03, 11.174], [6.48, 10.066, 8.465], [6.857, 0.558, 10.411], [7.532, 2.403, 6.023], [2.833, 3.663, 9.464], [4.54, 0.58, 6.495], [11.002, 6.436, 9.059], [10.779, 9.886, 8.917], [0.274, 1.598, 4.927], [0.828, 7.233, 3.439], [1.394, 7.917, 10.175], [8.673, 10.036, 11.537], [4.33, 11.651, 10.84], [9.826, 5.984, 6.269], [10.193, 0.042, 7.061], [3.457, 8.271, 6.205], [11.308, 2.933, 2.868], [7.396, 0.251, 4.214], [10.095, 8.63, 5.105], [1.916, 0.168, 6.439], [5.855, 9.96, 5.894], [6.291, 5.768, 7.589], [7.031, 3.505, 3.231]], "Te": [[5.207, 1.325, 9.948], [3.046, 1.642, 6.934], [8.273, 4.132, 6.16], [8.513, 2.456, 9.216], [7.747, 6.351, 9.524], [6.48, 10.777, 3.173], [7.663, 3.643, 1.461], [6.973, 11.053, 6.951], [0.806, 0.251, 11.443], [11.726, 11.25, 8.104], [8.276, 8.107, 4.853], [3.952, 8.437, 1.694], [2.794, 3.873, 11.335], [4.564, 4.79, 2.671], [1.062, 6.832, 1.571], [1.221, 2.788, 3.796], [10.726, 7.237, 7.333], [2.444, 9.496, 10.232], [4.936, 4.623, 8.334], [7.993, 7.204, 1.29], [8.816, 0.018, 0.504]]}}, "run_times": ["melt and quench on the learned potential PET-MAD-S 1.6 (with VASP's single points, to correct its pressure), 6 runs (98 to 103 atoms): 3,848 to 8,140 s each on 4 vCPUs (AMD EPYC, Intel Xeon).", "r²SCAN+rVV10 relaxation in VASP, 6 runs (98 to 103 atoms): 881 to 2,777 s each on 16 vCPUs (AMD EPYC).", "r²SCAN response to a field in VASP, 4 runs (98 to 103 atoms): 1,598 to 5,006 s each on 16 vCPUs (AMD EPYC, Intel Xeon).", "r²SCAN+rVV10 force constants in VASP, 4 runs (98 to 103 atoms): 1,165 to 1,629 s each on 16 vCPUs (AMD EPYC).", "r²SCAN+rVV10 elastic constants in VASP, 6 runs (98 to 103 atoms): 1,545 to 3,472 s each on 16 vCPUs (AMD EPYC).", "HSE06 levels in VASP, 4 runs (98 to 103 atoms): 267 to 564 s each on 16 vCPUs (AMD EPYC).", "r²SCAN optical spectrum in VASP, 4 runs (98 to 103 atoms): 639 to 1,551 s each on 16 vCPUs (AMD EPYC, Intel Xeon)."]}